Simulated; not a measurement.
{"formula": "Cu6Zn3As4S12", "space_group": "R3", "property": "point defect", "of": {"defect": "Cu on Zn's site"}, "method": {"name": "r²SCAN supercell at one k-point, searched from several starting structures in PBEsol, corrected for its size, and set against HSE06's band edges", "program": "VASP 6.6.1, with our DFT code for the band edges and the permittivity, and pydefect 0.10.1 for the correction", "known_error": "This sort of defect wasn't checked systematically, but donors' levels deeper than 0.1 eV were 0.4 eV from measured ones on average, and anion vacancies' 0.6 eV; formation energies were 0.5 eV off for Schottky and Frenkel pairs, nearly all in halides, and a like calculation of neutral oxygen vacancies was 0.8 eV off."}, "notes": ["Charges from +1 to −3 were calculated, in a supercell of 50 atoms whose images lie 9.9 Å apart. There, at one mean-value k-point, away from Γ, VASP relaxed 16 defect structures with PBEsol, and then, with r²SCAN, the best at each charge that the defect held. A relaxation stops, often at its first step in the second functional, once it is predicted to gain under 4 meV more in the first or 8 meV in the second, and that gain is counted. One that runs out of steps may have up to 50 meV left. The size correction (after Kumagai and Oba) uses a static permittivity of 12.1 to 12.3 by axis.", "Only the nearest neighbours are listed, so longer bonds may be left out.", "The remaining notes are on the crystal's structure and ground state.", "r²SCAN puts Cu's and Ag's filled d levels too high, so such a compound's gap is typically 0.6 to 1.1 eV too narrow, and can close."], "caution": "Some of these results are doubtful; see the notes after them.", "values": {"host_band_gap_eV": 1.64, "stable_charges": [0, -1], "further_charges_may_be_stable": true, "transition_levels": [{"charges": "0/-1", "above_valence_band_eV": 0.07, "below_conduction_band_eV": 1.57, "kind": "shallow acceptor"}], "formation_energy_with_fermi_level_at_valence_band_top_eV": {"0": 0.22, "-1": 0.28}, "formation_energy_with_fermi_level_in_mid_gap_eV": -0.53, "growth_for_these_energies": {"favours_the_defect": "most", "chemical_potentials_from_elements_at_0_K_eV": {"Cu": -0.45, "Zn": -1.63}, "in_equilibrium_with": ["the phases into which the crystal would decompose, in its place", "elemental As", "solid As₄S₄ from the Materials Project", "solid ZnS from the Materials Project", "solid Cu₉As₄S₁₂ (structure by analogy)"]}}, "structure": {"cell": {"a": 13.43, "c": 9.141}, "sites": [["Cu", "9b", 0.037, 0.592, 0], ["Cu", "9b", 0.0526, 0.1674, 0.6776], ["Zn", "9b", 0.1067, 0.3584, 0.9963], ["As", "3a", 0, 0, 0.3121], ["As", "9b", 0.1629, 0.1168, 0.9969], ["S", "9b", 0.0311, 0.5977, 0.7501], ["S", "9b", 0.0453, 0.1694, 0.4274], ["S", "9b", 0.1052, 0.3551, 0.7393], ["S", "9b", 0.1921, 0.1317, 0.7541]], "relaxed_in": "r²SCAN", "starting_structure": "a calculated one from the Materials Cloud three-dimensional crystals database, as copied in the data set Massive Atomic Diversity"}, "ground_state": {"method": "r²SCAN", "program": "our DFT code", "energy_above_hull_meV_per_atom": 32, "magnetic_order": "none"}, "notes_on_the_results": {"notes": ["Aligned by the mean electrostatic potential, HSE06's valence-band top lies 0.55 eV below r²SCAN's, and its conduction-band bottom 0.16 eV above r²SCAN's, whose gap is 0.93 eV with the supercell's settings. Unless it is said below, a deep level stays put while those edges move, so its depth changes by that edge's shift.", "The level (0/−1) is shallow: no deeper state of its hole was found by a search that began in PBEsol, and a hydrogen-like model with a calculated band mass of 0.76 free-electron masses binds it by roughly 0.069 eV.", "At a charge of −1, it has 4 S at 2.30 Å, where Zn had 4 S at 2.32 to 2.37 Å. At a charge of −3, it has 4 S at 2.32 Å, where Zn had 4 S at 2.32 to 2.37 Å.", "These energies put the crystal 32 meV per atom above its competing phases of other formulas, so it is taken as level with them, which narrows the chemical potentials' range or fixes them.", "Where Cu has a partly filled d or f shell, its levels are less sure, since r²SCAN misplaces such a shell. Not every starting structure settled in the search for a distortion that traps a hole at a charge of −3, so a lower state at a charge of −2 may have been missed.", "The last two electrons at a charge of −3 were also put into the perfect crystal, with their distortion, and relaxed as the defect was. Their level there is 1.44 eV above the valence-band top. The defect's own level can't be set directly against that, since its size correction puts the whole charge at the guest. With the guest and the pair corrected as two point charges instead, the defect binds each electron 0.19 eV less deeply than the perfect crystal does. The crystal may also hold a deeper pair of another kind, which wasn't sought.", "At a charge of −3 the last two electrons are bound hardly more deeply, if at all, than a pair that the perfect crystal holds by itself. So they may well be the host's, and that charge isn't counted. Whether a charge more negative than −1 is stable isn't known, since that turns on an energy that this method can't give.", "With the Fermi level near enough to the conduction-band bottom its energy is below zero, so it would form until it had pushed the Fermi level back.", "At one or more charges, the potentials at the distant atoms, on which the correction for the supercell's size is aligned, disagree among themselves. So that correction is unusually uncertain there, and the values that it's likeliest to spoil aren't given."]}, "run_times": {"this_property": ["Our DFT code, r²SCAN single point (25 atoms, 3×3×3 k-mesh): 21 s on 4 vCPUs (AMD EPYC).", "Our DFT code, HSE06 single point with band energies (25 atoms, 28 k-points, bands at 2 k-points): 4.5 min on 16 vCPUs (AMD EPYC).", "Our DFT code, r²SCAN single point with band energies (25 atoms, 54 k-points, bands at 4 k-points): 17 s on 16 vCPUs (AMD EPYC).", "Our DFT code, r²SCAN DFPT Γ-point phonons, permittivity and Born charges with their ground state (25 atoms, 4×4×4 k-mesh, further k-points of its own for the field's response): 6.5 min on 16 vCPUs (AMD EPYC).", "pydefect, finite-size charge corrections, 21 runs: 2 to 3 s each on 4 vCPUs (AMD EPYC), summing to 49 s.", "Its runs, timed or not, include those on the perfect crystal, and any on an element, but not those behind its hull of competing phases."]}}